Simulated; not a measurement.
{"formula": "Na2Dy2B2TeO10", "space_group": "P2_1/c", "property": "refractive index and optical absorption", "method": {"name": "r²SCAN by independent particles, moved to HSE06's gap, without excitons, local fields, phonons or spin–orbit coupling", "program": "our DFT code"}, "notes": ["If p, d or f levels of Te form a band edge, spin–orbit coupling mixes them, which can brighten a weak or forbidden transition, though not one that parity forbids, and can shrink the spread between polarisations. The 4f electrons of Dy are held in the core, so every transition from or to them is missing, and the real crystal can absorb light below these onsets.", "The remaining notes are on the crystal's structure and ground state.", "Dy is calculated as trivalent, with its 4f electrons held in the core, so their moment and levels are left out. Its PAW file is pslibrary's, regenerated with an added f projector that was set by agreement with VASP.", "The gap in r²SCAN is usually too narrow, but the 4f levels that are left out, above all Pr's and Tb's, can really lie inside a wide gap, and make the real one narrower still.", "The ground state's values with spin–orbit coupling are our DFT code's without it, plus the changes that VASP finds in r²SCAN, since our DFT code can't add it with our PAW files that hold 4f electrons in the core."], "values": {"refractive_index_at_long_wavelengths": 1.75, "electronic_permittivity": 3.08, "refractive_index_at_589_nm": 1.78, "refractive_index_at_589_nm_by_polarisation": {"nearly perpendicular to the ab plane": 1.77, "along b": 1.77, "at 5° from a": 1.79}, "birefringence_at_long_wavelengths": 0.017, "birefringence_at_589_nm": 0.018, "abbe_number": 51, "onset_of_direct_absorption_at_1_per_μm_eV": 5.46, "onset_above_band_gap_eV": 0.45, "onset_of_direct_absorption_at_10_per_μm_eV": 5.89, "direct_absorption_at_589_nm_per_μm": 0, "efficiency_of_an_ideal_solar_cell_0.5_μm_thick_by_direct_absorption_percent": 0.0}, "structure": {"cell": {"a": 6.29, "b": 9.949, "c": 6.735, "beta": 103.93}, "sites": [["Na", "4e", 0.412, 0.11, 0.832], ["Dy", "4e", 0.1261, 0.6672, 0.0224], ["B", "4e", 0.337, 0.0997, 0.3708], ["Te", "2a", 0, 0, 0], ["O", "4e", 0.0089, 0.1493, 0.8235], ["O", "4e", 0.1589, 0.6162, 0.3636], ["O", "4e", 0.2005, 0.0605, 0.4903], ["O", "4e", 0.2914, 0.0591, 0.1631], ["O", "4e", 0.4825, 0.6745, 0.0587]], "relaxed_in": "r²SCAN", "starting_structure": "a calculated one from the Materials Project"}, "ground_state": {"method": "r²SCAN", "program": "our DFT code", "energy_above_hull_meV_per_atom": 0, "magnetic_order_without_4f_moments": "none"}, "notes_on_the_results": {"notes": ["Every transition is moved up by 1.14 eV, which makes the least direct gap 5.05 eV, as in HSE06. The band gap in HSE06 is 5.00 eV, and without phonons nothing is absorbed between the two.", "The transition across r²SCAN's least direct gap, at Γ, is weak: its Kane energy 2|p|²/m is 0.04 eV, as a mean over polarisations. The first transition at that point whose mean Kane energy is 1 eV or more lies 0.57 eV higher.", "Direct absorption that is under 1 per μm, but can still matter in a thick piece, begins at the least direct gap of 5.05 eV.", "Some polarisation reaches 1 per μm at 5.35 eV, and at 5.57 eV all of them do, a spread of 0.21 eV. The first polarisation lies at 45° from a and the last along b, 90° apart.", "Up to 12 eV, the mean ε₂, smoothed, has peaks of 1.2 at 6.2 eV, 0.83 at 7.7 eV, 4.2 at 9.4 eV and 4.8 at 10.9 eV.", "The onsets share the error of HSE06's gap. In our tests on crystals other than halides to which it gave 4 to 6 eV, HSE06 missed 14 measured band gaps by 0.4 eV on average, nearly always too narrow, and 28 edges of absorption by as much, either way."], "on_the_method": {"known_error": "We have no test with 4f electrons held in the core, and in our tests on 54 other crystals with direct gaps over 1.2 eV, it missed the refractive index measured below the gap by 3% on average."}}, "run_times": {"this_property": ["Our DFT code, HSE06 single point with band energies (34 atoms, 12 k-points, bands at 7 k-points): 4.2 min on 16 vCPUs (AMD EPYC).", "Our DFT code, r²SCAN single point with independent-particle optics, 2 runs (34 atoms, 48 k-points): 22 s (1 k-point for the optics, 76 empty bands) and 4.8 min (113 empty bands) on 16 vCPUs (AMD EPYC).", "Together these used 2.5 vCPU-hours."]}}